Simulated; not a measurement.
{"material": "GaN with In on 33.3% of the cation sites, as a (0001) film at -3% biaxial strain", "series": ["GaN with 16 X on cation sites, in a cell of 48 formula units, as a film at -3% strain: the element X changes", "GaN with n In on cation sites, in a cell of 48 formula units, as a film at -3% strain: the number n changes", "GaN with 16 In on cation sites, in a cell of 48 formula units, as a film: the strain changes"], "method": "Plane-wave PAW DFT in our DFT code, with static nuclei, in a neutral periodic cell of 48 formula units, Ga32In16N48. Structures were searched with the learned potential PET-MAD, which also proposed the steps, and relaxed on r²SCAN+rVV10's forces at the k-point (¼, ¼, ¼). Values in r²SCAN, PBEsol and LDA are each relaxed again in that functional, on its own lattice, and HSE06's are single points on the r²SCAN+rVV10 structures. Energies, gaps and charges are taken on four k-points that include Γ, after a search for lower electronic states, which also tries spin in the main method, and in the others if the gap is narrow. A gap is between the last filled and the first empty level there, a defect's included. The smooth cutoff is centred at 570 eV, or 510 eV in HSE06. The film is a bulk cell with no surfaces, whose plane is held at this strain from the same composition's stress-free wurtzite phase (positive is tensile). Its height is free. The cations are in one fixed quasi-random arrangement. Coordinations are Hoppe's effective ones, with their weighted bond lengths. The layered structure is the wurtzite's own cell, relaxed with each column's mean buckling held at zero, so it needn't be a minimum. Two cells' levels are lined up by the mean electrostatic potential at their N atoms. There is no vibrational, surface or interface energy.", "known_errors": ["The checks against measurements give mean differences, for r²SCAN+rVV10 unless another method is named. Our marks were set beforehand. A value's is in brackets, and changes between compositions or stresses have to be within 50% of their size, with 80% going the right way.", "The lattice constant a, against AlScN and GaScN films: 0.8% off on 13 values (mark 1%); the changes are 31% off; 9 of 9 go the right way. This met our marks.", "The ratio c/a, against AlScN, AlBN, GaScN and ZnMgO films: 0.9% off on 20 values (mark 1.5%); the changes are 33% off; 12 of 12 go the right way. This met our marks.", "The HSE06 gap, against AlScN, AlBN, AlYN and ZnMgO films: 12% off on 13 values (mark 10%); the changes are 39% off; 7 of 8 go the right way. This missed our marks.", "The dopant's share past which rock salt is lower than wurtzite, against where it first appears in films: 33% off on 4 values (mark 25%). This missed our marks. It's 49% against 35 to 40% in AlScN, 37% against 58% in ZnMgO, and 19% against 30% in AlCrN.", "Other dopants weren't checked, nor the effects of vacancies or strain.", "VASP's r²SCAN+rVV10 differs by 1% on 7 energies (of 339 meV per formula unit on average).", "In undoped crystals, on 33 energies (of 350 meV per formula unit on average), the differences from the RPA are 3% for r²SCAN+rVV10, 5% for r²SCAN, 9% for PBEsol, 6% for LDA and 4% for HSE06.", "A doped cell's stress-free phases are searched twice, the second time harder. So a lower form may remain.", "Another quasi-random arrangement of the dopants changed 36 energies between phases by 5% on average, and 27 meV per formula unit at most."], "energy_over_the_wurtzite_phase_meV_per_formula_unit": {"layered hexagonal (held flat)": {"r²SCAN+rVV10": 624.2, "r²SCAN": 597.1, "PBEsol": 588.4, "LDA": 626.3, "HSE06": 602.6, "methods_agree_on_the_sign": "yes"}}, "lowest_of_these": {"r²SCAN+rVV10": "wurtzite", "r²SCAN": "wurtzite", "PBEsol": "wurtzite", "LDA": "wurtzite", "HSE06": "wurtzite"}, "changes": {"from": "GaN with In on 33.3% of the cation sites, as a (0001) film at 0% biaxial strain", "the layered hexagonal (held flat) phase's energy over the wurtzite phase's, in meV per formula unit": {"r²SCAN+rVV10": 104.4, "r²SCAN": 87.9, "PBEsol": 90.6, "LDA": 102.0, "HSE06": 82.6, "methods_agree_on_the_sign": "yes"}, "the wurtzite phase's gap, in eV": {"r²SCAN+rVV10": 0.0, "r²SCAN": 0.01, "PBEsol": -0.01, "LDA": -0.02, "HSE06": 0.03, "methods_agree_on_the_sign": "too close to tell"}, "the wurtzite phase's last filled and first empty levels, in eV": {"HSE06": [0.09, 0.11]}}, "phases": {"wurtzite": {"search": "PET-MAD relaxed 17 starts, of which 17 kept this phase, and r²SCAN+rVV10 refined 1.", "r²SCAN+rVV10": {"a_A": 3.197, "c_A": 5.447, "c_over_a": 1.704, "mean_u": 0.3682, "least_and_most_buckling_of_a_column_A": [0.59, 0.81], "volume_per_cation_site_A3": 24.1, "by_element": {"Ga": {"coordination": 4.0, "bond_A": 1.933, "bader_charge_e": 1.67}, "In": {"coordination": 4.0, "bond_A": 2.103, "bader_charge_e": 1.57}, "N": {"coordination": 3.8, "bond_A": 1.972, "bader_charge_e": -1.63}}, "mean_stress_in_the_plane_GPa": -12.2}, "r²SCAN": {"a_A": 3.204, "c_A": 5.457}, "PBEsol": {"a_A": 3.2, "c_A": 5.456}, "LDA": {"a_A": 3.17, "c_A": 5.41}, "gap_eV": {"r²SCAN+rVV10": 1.3, "r²SCAN": 1.31, "PBEsol": 0.9, "LDA": 1.06, "HSE06": 2.14}}, "layered hexagonal (held flat)": {"r²SCAN+rVV10": {"a_A": 3.197, "c_A": 6.054, "c_over_a": 1.894, "mean_u": 0.5, "least_and_most_buckling_of_a_column_A": [0.0, 0.0], "volume_per_cation_site_A3": 26.79, "by_element": {"Ga": {"coordination": 3.2, "bond_A": 1.861, "bader_charge_e": 1.61}, "In": {"coordination": 3.7, "bond_A": 2.097, "bader_charge_e": 1.6}, "N": {"coordination": 3.0, "bond_A": 1.908, "bader_charge_e": -1.61}}, "mean_stress_in_the_plane_GPa": -11.9}, "r²SCAN": {"a_A": 3.204, "c_A": 6.119}, "PBEsol": {"a_A": 3.2, "c_A": 6.086}, "LDA": {"a_A": 3.17, "c_A": 6.011}, "gap_eV": {"r²SCAN+rVV10": 1.14, "r²SCAN": 1.17, "PBEsol": 0.8, "LDA": 0.92, "HSE06": 1.94}, "last_filled_and_first_empty_levels'_shifts_from_the_wurtzite_phase_eV": {"HSE06": [-0.27, -0.46]}}}, "r²SCAN+rVV10_structure_of_the_wurtzite_phase": {"cell_A": [[9.59, 0.0, 0.0], [0.0, 11.073, 0.0], [0.0, 0.0, 10.894]], "fractional_positions": {"Ga": "0.9977 0.0084 0.9957; 0.1638 0.2469 0.9984; 0.9972 0.1618 0.2454; 0.9946 0.0067 0.4987; 0.1574 0.2504 0.4999; 0.9954 0.1677 0.7481; 0.1597 0.4135 0.7499; 0.9962 0.6718 0.2587; 0.1595 0.9241 0.2514; 0.9929 0.4982 0.5079; 0.9936 0.6665 0.7442; 0.1579 0.9202 0.7500; 0.3309 0.1671 0.2549; 0.5047 0.4124 0.2490; 0.5079 0.2502 0.4909; 0.3343 0.4958 0.0008; 0.5037 0.7457 0.9947; 0.5049 0.9197 0.2543; 0.5099 0.7524 0.5045; 0.5064 0.9141 0.7452; 0.8317 0.2475 0.9916; 0.6712 0.1632 0.2559; 0.6727 0.9990 0.4988; 0.8335 0.2478 0.5024; 0.6721 0.1629 0.7404; 0.8330 0.4144 0.7456; 0.6649 0.5006 0.9948; 0.8376 0.9211 0.2555; 0.6720 0.5006 0.5038; 0.8323 0.7520 0.5028; 0.6730 0.6688 0.7455; 0.8371 0.9193 0.7422", "In": "0.1646 0.4116 0.2522; 0.9969 0.4933 0.9952; 0.1588 0.7532 0.0042; 0.1610 0.7542 0.5006; 0.3345 0.9950 0.0071; 0.5045 0.2518 0.0100; 0.3365 0.0027 0.4971; 0.3315 0.1657 0.7470; 0.5066 0.4132 0.7510; 0.3380 0.6701 0.2462; 0.3369 0.4954 0.5006; 0.3332 0.6706 0.7565; 0.6688 0.9993 0.0013; 0.8308 0.4116 0.2551; 0.8315 0.7534 0.9992; 0.6664 0.6681 0.2546", "N": "0.9971 0.0009 0.1792; 0.1643 0.2349 0.1789; 0.9952 0.1686 0.4293; 0.1501 0.4136 0.4447; 0.9991 0.0057 0.6794; 0.1512 0.2531 0.6790; 0.9988 0.1716 0.9302; 0.1782 0.4075 0.9309; 0.9975 0.5152 0.1873; 0.1538 0.7597 0.1994; 0.9849 0.6582 0.4368; 0.1511 0.9293 0.4269; 0.9975 0.4999 0.6884; 0.1519 0.7573 0.6939; 0.9968 0.6630 0.9175; 0.1531 0.9268 0.9270; 0.3347 0.9999 0.2046; 0.5027 0.2439 0.2043; 0.3307 0.1848 0.4339; 0.5188 0.4136 0.4287; 0.3328 0.9834 0.6911; 0.5134 0.2409 0.6685; 0.3261 0.1706 0.9395; 0.4997 0.4259 0.9416; 0.3448 0.4906 0.1799; 0.5053 0.7680 0.1708; 0.3482 0.6755 0.4406; 0.5163 0.9116 0.4324; 0.3210 0.4929 0.6918; 0.5136 0.7527 0.6815; 0.3390 0.6607 0.9511; 0.5016 0.9030 0.9222; 0.6699 0.0006 0.1976; 0.8322 0.2368 0.1748; 0.6722 0.1634 0.4355; 0.8320 0.4127 0.4498; 0.6696 0.9984 0.6802; 0.8339 0.2496 0.6823; 0.6734 0.1703 0.9186; 0.8174 0.4083 0.9258; 0.6578 0.4953 0.1730; 0.8432 0.7606 0.1935; 0.6698 0.6652 0.4486; 0.8361 0.9164 0.4371; 0.6799 0.5071 0.6808; 0.8343 0.7543 0.6828; 0.6592 0.6603 0.9255; 0.8462 0.9255 0.9195"}}, "run_times": ["one phase's search with PET-MAD, and its r²SCAN+rVV10 relaxations in our DFT code (96 atoms): 181 s on 4 vCPUs (AMD EPYC).", "one phase's search with PET-MAD, and its r²SCAN+rVV10 relaxations in our DFT code (96 atoms): 119 s on 8 vCPUs (AMD EPYC).", "one phase's r²SCAN+rVV10 relaxations in our DFT code as a clamped film, with starts and steps from PET-MAD (96 atoms): 78 s on 8 vCPUs (AMD EPYC).", "one route's r²SCAN+rVV10 relaxations and elastic bands in our DFT code, with starts and steps from PET-MAD (96 atoms): 2,944 s on 8 vCPUs (Intel Xeon).", "r²SCAN+rVV10 single points in our DFT code, with a search for lower electronic states and Bader charges (96 atoms): 468 s on 8 vCPUs (Intel Xeon).", "the phases, bands and saddle relaxed again in r²SCAN, in our DFT code, with steps from PET-MAD (96 atoms): 1,390 s on 8 vCPUs (Intel Xeon).", "r²SCAN single points in our DFT code, with a search for lower electronic states (96 atoms): 63 s on 8 vCPUs (AMD EPYC).", "the phases, bands and saddle relaxed again in PBEsol, in our DFT code, with steps from PET-MAD (96 atoms): 1,943 s on 8 vCPUs (Intel Xeon).", "PBEsol single points in our DFT code, with a search for lower electronic states (96 atoms): 130 s on 8 vCPUs (Intel Xeon).", "the phases, bands and saddle relaxed again in LDA, in our DFT code, with steps from PET-MAD (96 atoms): 852 s on 8 vCPUs (Intel Xeon).", "LDA single points in our DFT code, with a search for lower electronic states (96 atoms): 53 s on 8 vCPUs (AMD EPYC).", "HSE06 single points in our DFT code, with a search for lower electronic states (96 atoms): 3,639 s on 16 vCPUs (AMD EPYC)."]}